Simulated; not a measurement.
{"formula": "LaInGaSn", "space_group": "Pmmm", "property": "Bader charges", "method": {"name": "r²SCAN, with Bader's analysis of the density", "program": "our DFT code", "known_error": "In our tests on over 100 crystals, our DFT code's and VASP's mean charges of an element differed by 0.01 e in the median, and by about 0.3 e at most, in perchlorates, where our DFT code's match a calculation with all the electrons."}, "notes": ["A Bader charge is not an oxidation state: in a salt it's usually smaller, and in an alloy it also counts how the atoms share the space.", "Our own script averages the atoms' charges, and gives any maximum of the density on a bond between two like atoms of a non-metal or metalloid to those atoms.", "Electrons between the atoms, as in an electride, count as an atom's unless the density has a maximum there.", "The values leave out spin–orbit coupling."], "values": {"mean_charges_e": {"La": 1.28, "In": -0.22, "Ga": -0.45, "Sn": -0.6}, "mean_basin_volumes_Å3": {"La": 22.9, "In": 26.0, "Ga": 23.9, "Sn": 29.6}}, "structure": {"cell": {"a": 4.523, "b": 4.647, "c": 4.872}, "sites": [["La", "1a", 0, 0, 0], ["In", "1g", 0, 0.5, 0.5], ["Ga", "1f", 0.5, 0.5, 0], ["Sn", "1d", 0.5, 0, 0.5]], "relaxed_in": "r²SCAN", "starting_structure": "a calculated one from the Alexandria database"}, "ground_state": {"method": "r²SCAN", "program": "our DFT code", "energy_above_hull_meV_per_atom": 70, "magnetic_order": "none"}, "run_times": {"this_property": ["Our DFT code, r²SCAN single point with Bader charges (4 atoms, 1,960 k-points): 34 s on 4 vCPUs (AMD EPYC)."]}}